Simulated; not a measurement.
{"material": "Hf0.5Zr0.5O2 with Tb on 12.5% of the cation sites and compensating vacancies on 3.12% of the O sites, stress-free", "series": ["Hf0.5Zr0.5O2 with 4 X on cation sites and 2 anion vacancies, in a cell of 32 formula units, stress-free: the element X changes", "Hf0.5Zr0.5O2 with 2n Tb on cation sites and n anion vacancies, in a cell of 32 formula units, stress-free: the number n changes", "Fluorite oxides with 4 Tb on cation sites and 2 anion vacancies, in a cell of 32 formula units, stress-free: the host changes"], "method": "Plane-wave PAW DFT in our DFT code, with static nuclei, in a neutral periodic cell of 32 formula units, Hf14Zr14Tb4O62. Structures were searched with the learned potential PET-MAD, which also proposed the steps, and relaxed on r²SCAN+rVV10's forces at the k-point (¼, ¼, ¼). Values in r²SCAN, PBEsol and LDA are each relaxed again in that functional, on its own lattice, and HSE06's are single points on the r²SCAN+rVV10 structures. Energies, gaps and charges are taken on four k-points that include Γ, after a search for lower electronic states, which also tries spin in the main method, and in the others if the gap is narrow. A gap is between the last filled and the first empty level there, a defect's included. The smooth cutoff is centred at 570 eV, or 510 eV in HSE06. The cell's edges are free and its angles held. The polar phase's long axis is a, its polar and spacer layers alternate along b, and its polar axis is c. Space groups are those of the pure oxides. The starting state was tested for a plateau by relaxing its atoms further, towards 0.001 eV/Å, and then its cell if they moved, and any fall of over 0.5 meV per formula unit was kept. The reversed states and any minimum on a route weren't tested so. The cations are in one fixed quasi-random arrangement. The 4f shell of Tb is held in the core. Coordinations are Hoppe's effective ones, with their weighted bond lengths. The dopants' and vacancies' sites aren't searched again in the reversed state, so it can differ in energy. Uniform reversal is a climbing elastic band on which the rows of anions along c are held in step, as is the ions' net shift along a and b. The atoms are otherwise free. A barrier is its top over the starting state. That top wasn't tested for a second unstable direction, so a lower way may lie beside it. The polarisation is half the charge that a reversal moves along c, by Berry phases. Those phases, and the images' and the reversed state's energies, are at (¼, ¼, ¼). The steepest slope is the field along c at which the band's own path would run downhill throughout. Nothing is relaxed in a field, so it only estimates the intrinsic coercive field. Real films switch by nuclei and moving walls, at lower fields. The free path holds no atoms, and its barrier depends on the cell's size. It was searched with PET-MAD, on which its way between the saddles rests. The other methods have only the saddle that is highest in the main one.", "known_errors": ["The checks against measurements give mean differences, for r²SCAN+rVV10 unless another method is named. Our marks were set beforehand. A value's is in brackets, and changes between compositions or stresses have to be within 50% of their size, with 80% going the right way.", "The polarisation by the tetragonal route, against spontaneous ones inferred from Y-doped HfO2 films: 12% off on 3 values (mark 20%). This met our marks.", "That polarisation, against √3 times the remanent one of (111) HfO2 films with Ce, Y or Zr: 2.1 times as large on 5 values (mark 20%); the changes are 46% off; 2 of 2 go the right way. This missed our marks. A remanent value counts only the part of a film that is polar and switches.", "The steepest slope of a uniform reversal's energy against its polarisation, on the route where it's least, against the coercive fields along c of (111) HfO2 films with Ce, Y or Zr: 7.7 times as large on 5 values (mark 50%). This missed our marks. Films switch by nuclei and moving walls.", "Barriers have no measured values. Other dopants weren't checked, nor the effects of vacancies or strain.", "VASP's r²SCAN+rVV10 differs by 4% on 22 barriers (of 74 meV per formula unit on average).", "In undoped crystals, on 24 barriers (of 106 meV per formula unit on average), the differences from the RPA are 5% for r²SCAN+rVV10, 7% for r²SCAN, 5% for PBEsol, 9% for LDA and 12% for HSE06.", "The free path is searched twice, the second time harder, and the lower sound one is kept. ", "Our DFT code warns that the Berry phases' mesh is coarse, but 2×2×4 k-points changed 15 polarisations by 0.3% at most.", "Another quasi-random arrangement of the dopants changed 48 uniform barriers by 11% on average, and 37 meV per formula unit at most."], "doubts": ["Some of these results are doubtful; see the notes after them."], "starting_state": {"r²SCAN+rVV10": {"a_b_c_A": [5.263, 5.084, 5.133], "volume_per_cation_site_A3": 34.33, "by_element": {"Tb": {"coordination": 6.8, "bond_A": 2.308, "bader_charge_e": 2.2}, "Hf": {"coordination": 6.5, "bond_A": 2.122, "bader_charge_e": 2.72}, "Zr": {"coordination": 6.6, "bond_A": 2.143, "bader_charge_e": 2.68}, "O": {"coordination": 3.3, "bond_A": 2.146, "bader_charge_e": -1.36}}, "mean_anion_shifts_from_fluorite_A": {"tetragonal_along_a": 0.308, "polar_along_c": 0.237, "antipolar_along_c": 0.23}}, "gap_eV": {"r²SCAN+rVV10": 4.15, "HSE06": 5.29}}, "uniform_reversal": {"by the tetragonal structure": {"motion": "The threefold oxygens go back through their fluorite sites, and the same layers end polar.", "no_band_to_a_reversed_state": "In r²SCAN+rVV10 the reversed state relaxed to a structure nearer to the tetragonal phase. It ended 0.29 Å rms from the pure tetragonal phase, with 1 atom over 0.7 Å from its sites, and 17% of the way to the polar phase.", "r²SCAN+rVV10": {"tetragonal_minimum": "a distorted one, in which only 48% of the Hf and Zr that could have eight bonds keep them", "anions'_mean_travel_against_the_cations_A": 0.18, "effective_charge_of_an_anion_over_that_travel_e": -1.95, "images": {"charge_switched_uC_per_cm2": [0.0, 4.5, 9.5, 14.9, 20.9, 27.0, 31.7], "energy_meV_per_formula_unit": [0.0, 6.2, 18.1, 23.9, 18.0, 5.2, -1.9], "largest_force_left_eV_per_A": 0.06}}, "top": {"r²SCAN+rVV10": {"a_b_c_A": [5.205, 5.108, 5.139], "volume_per_cation_site_A3": 34.16, "by_element": {"Tb": {"coordination": 7.0, "bond_A": 2.315, "bader_charge_e": 2.21}, "Hf": {"coordination": 6.3, "bond_A": 2.121, "bader_charge_e": 2.72}, "Zr": {"coordination": 6.5, "bond_A": 2.149, "bader_charge_e": 2.69}, "O": {"coordination": 3.3, "bond_A": 2.15, "bader_charge_e": -1.36}}, "mean_anion_shifts_from_fluorite_A": {"tetragonal_along_a": 0.236, "polar_along_c": 0.143, "antipolar_along_c": 0.108}}, "gap_eV": {"r²SCAN+rVV10": 4.31, "HSE06": 5.45}}}, "with the layers changing roles": {"motion": "The spacer layers turn polar as the polar ones turn into spacers. Halfway is the Pbcn structure, or the tetragonal one where the antipolar shift vanishes.", "no_band_to_a_reversed_state": "In r²SCAN+rVV10 the reversed state relaxed to a structure nearer to the tetragonal phase. It ended 0.29 Å rms from the pure tetragonal phase, with 1 atom over 0.7 Å from its sites, and 17% of the way to the antipolar phase."}, "across the cation planes": {"motion": "The threefold oxygens go on through a plane of cations, by the Pbcm structure. That moves charge the opposite way to the other two routes.", "barrier_meV_per_formula_unit": {"r²SCAN+rVV10": 165.0, "r²SCAN": 173.2, "PBEsol": 162.5, "HSE06": 190.1}, "polarisation_uC_per_cm2": {"r²SCAN+rVV10": 70.0, "r²SCAN": 70.4, "PBEsol": 70.0}, "steepest_slope_as_a_field_there_and_back_MV_per_cm": {"r²SCAN+rVV10": [20.8, 28.9], "r²SCAN": [21.9, 29.5], "PBEsol": [21.6, 28.3]}, "reversed_state's_energy_meV_per_formula_unit": {"r²SCAN+rVV10": 25.2, "r²SCAN": 25.5, "PBEsol": 23.0}, "r²SCAN+rVV10": {"anions'_mean_travel_against_the_cations_A": 0.771, "effective_charge_of_an_anion_over_that_travel_e": -2.01, "images": {"charge_switched_uC_per_cm2": [0.0, 7.0, 15.9, 26.2, 39.7, 54.1, 68.8, 88.9, 106.1, 117.3, 125.3, 132.8, 139.9], "energy_meV_per_formula_unit": [0.0, 7.7, 40.2, 85.1, 129.5, 157.9, 164.9, 151.5, 125.0, 108.9, 80.1, 35.4, 25.2], "largest_force_left_eV_per_A": 0.07}}, "top": {"r²SCAN+rVV10": {"a_b_c_A": [5.294, 5.021, 5.087], "volume_per_cation_site_A3": 33.8, "by_element": {"Tb": {"coordination": 6.5, "bond_A": 2.305, "bader_charge_e": 2.2}, "Hf": {"coordination": 6.0, "bond_A": 2.101, "bader_charge_e": 2.7}, "Zr": {"coordination": 6.3, "bond_A": 2.142, "bader_charge_e": 2.67}, "O": {"coordination": 3.1, "bond_A": 2.126, "bader_charge_e": -1.35}}, "mean_anion_shifts_from_fluorite_A": {"tetragonal_along_a": 0.343, "polar_along_c": 0.614, "antipolar_along_c": 0.613}}, "gap_eV": {"HSE06": 4.79}}}}, "lowest_free_path_found": {"search": "PET-MAD relaxed 2 paths, towards 1 reversed state. The one that was kept, by its r²SCAN+rVV10 top, began as the route across the cation planes, taken by single rows of oxygen. It has 12 high summits in PET-MAD, of which r²SCAN+rVV10 refined 1.", "barrier_meV_per_formula_unit": {"r²SCAN+rVV10": 64.4, "r²SCAN": 66.5, "PBEsol": 63.3, "HSE06": 71.5}, "r²SCAN+rVV10": {"barrier_eV_per_cell": 2.06, "barrier_over_the_lowest_uniform_one": 0.39, "rows_of_oxygen_at_the_top": {"under a fifth of the way": 1, "on their way": 2, "over four fifths of the way": 5}}, "top": {"r²SCAN+rVV10": {"a_b_c_A": [5.253, 5.079, 5.124], "volume_per_cation_site_A3": 34.18, "by_element": {"Tb": {"coordination": 6.8, "bond_A": 2.315, "bader_charge_e": 2.21}, "Hf": {"coordination": 6.6, "bond_A": 2.125, "bader_charge_e": 2.72}, "Zr": {"coordination": 6.4, "bond_A": 2.137, "bader_charge_e": 2.67}, "O": {"coordination": 3.3, "bond_A": 2.141, "bader_charge_e": -1.36}}, "mean_anion_shifts_from_fluorite_A": {"tetragonal_along_a": 0.246, "polar_along_c": 0.761, "antipolar_along_c": 0.765}}, "gap_eV": {"r²SCAN+rVV10": 3.84, "HSE06": 4.96}}}, "changes": {"from": "Hf0.5Zr0.5O2, stress-free", "the barrier to uniform reversal across the cation planes, in meV per formula unit": {"r²SCAN+rVV10": 16.8, "r²SCAN": 11.4, "PBEsol": 10.1, "HSE06": 8.6, "methods_agree_on_the_sign": "yes among these, but there is no value in LDA"}, "the barrier on the lowest free path found, in meV per formula unit": {"PBEsol": 7.0, "methods_agree_on_the_sign": "yes among these, but there is no value in LDA"}, "the polarisation that reverses across the cation planes, in μC/cm²": {"r²SCAN+rVV10": 2.7, "r²SCAN": 1.9, "PBEsol": 3.0, "methods_agree_on_the_sign": "yes among these, but there is no value in LDA"}}, "r²SCAN+rVV10_structure_at_the_top_across_the_cation_planes": {"cell_A": [[10.587, 0.0, 0.0], [0.0, 10.043, 0.0], [0.0, 0.0, 10.174]], "fractional_positions": {"Tb": "0.0088 0.0065 0.9804; 0.2446 0.5051 0.2156; 0.5099 0.5116 0.4697; 0.4902 0.7465 0.7372", "Hf": "0.0182 0.0099 0.4857; 0.9816 0.2398 0.7301; 0.0169 0.5113 0.4956; 0.9887 0.7299 0.2292; 0.2527 0.2340 0.4685; 0.2459 0.7278 0.4770; 0.4861 0.2440 0.2219; 0.4902 0.2308 0.7312; 0.5129 0.5144 0.9796; 0.4908 0.7429 0.2123; 0.7336 0.0166 0.7032; 0.7641 0.2259 0.9693; 0.7772 0.2536 0.4708; 0.7653 0.7288 0.9706", "Zr": "0.9852 0.2389 0.2312; 0.0130 0.5093 0.9765; 0.9777 0.7432 0.7370; 0.2343 0.0088 0.2113; 0.2341 0.0119 0.7254; 0.2633 0.2394 0.9642; 0.2363 0.5092 0.7295; 0.2651 0.7479 0.9722; 0.5162 0.0130 0.9901; 0.5262 0.0306 0.4701; 0.7394 0.0062 0.2346; 0.7383 0.5138 0.2413; 0.7298 0.5085 0.7107; 0.7693 0.7429 0.4716", "O": "0.1336 0.1663 0.1055; 0.1261 0.1384 0.3521; 0.1230 0.1524 0.6019; 0.1252 0.1469 0.8454; 0.0515 0.4181 0.1967; 0.2044 0.4236 0.5143; 0.0555 0.4217 0.7160; 0.1879 0.4215 0.9710; 0.1214 0.6593 0.0961; 0.1216 0.6359 0.3554; 0.1193 0.6538 0.6066; 0.1245 0.6430 0.8492; 0.0592 0.9149 0.2152; 0.2180 0.9221 0.4929; 0.0555 0.9258 0.7065; 0.2064 0.9335 0.9898; 0.3772 0.1073 0.1025; 0.3768 0.1003 0.3495; 0.3785 0.1389 0.5934; 0.3827 0.0963 0.8532; 0.3518 0.3472 0.3323; 0.3207 0.3273 0.7706; 0.4220 0.3430 0.0455; 0.3826 0.6120 0.0952; 0.3815 0.6466 0.3513; 0.3629 0.6245 0.5999; 0.3760 0.5883 0.8539; 0.3158 0.8349 0.2072; 0.2953 0.8330 0.7662; 0.4585 0.8248 0.9797; 0.6266 0.1472 0.1051; 0.6262 0.1644 0.3540; 0.6289 0.1686 0.5931; 0.6232 0.1276 0.8485; 0.5668 0.4233 0.2514; 0.7083 0.4344 0.4835; 0.5484 0.4153 0.6971; 0.6686 0.3940 0.9641; 0.6283 0.6364 0.1004; 0.6305 0.6625 0.3466; 0.6321 0.6571 0.5958; 0.6320 0.6319 0.8547; 0.5552 0.9268 0.2587; 0.7013 0.9333 0.4697; 0.5423 0.9446 0.6595; 0.6939 0.9123 0.0126; 0.8683 0.1149 0.1097; 0.8815 0.0928 0.3563; 0.8783 0.1023 0.5976; 0.8614 0.0976 0.8415; 0.8100 0.3283 0.2629; 0.9611 0.3232 0.4738; 0.8062 0.3240 0.7082; 0.9343 0.3231 0.9551; 0.8712 0.6020 0.1008; 0.8841 0.5961 0.3558; 0.8772 0.6075 0.6018; 0.8698 0.5852 0.8452; 0.8150 0.8241 0.2449; 0.9521 0.8264 0.4784; 0.7920 0.8312 0.7322; 0.9420 0.8052 0.9444"}}, "notes_on_the_results": {"doubts": ["In LDA, the reversed state of the route across the cation planes relaxed to a structure nearer to the tetragonal phase. It ended 0.28 Å rms from the pure tetragonal phase, with 2 atoms over 0.7 Å from its sites, and 36% of the way to the polar phase.", "In LDA no saddle was found near the free path's top, so it has no value there."]}, "run_times": ["tighter r²SCAN+rVV10 relaxations of the phases in our DFT code, 12 runs (94 atoms): 52 to 96 s each on 8 vCPUs (AMD EPYC 9755).", "one route's r²SCAN+rVV10 relaxations and elastic bands in our DFT code, with starts and steps from PET-MAD, 3 runs (94 atoms): 523 to 1,247 s each on 8 vCPUs (AMD EPYC 9755).", "a search for paths with PET-MAD, and its r²SCAN+rVV10 saddles in our DFT code, 2 runs (94 atoms): 771 to 1,142 s each on 16 vCPUs (AMD EPYC 9755, Intel Xeon 6975P-C).", "r²SCAN+rVV10 single points in our DFT code, with a search for lower electronic states and Bader charges (94 atoms): 2,018 s on 8 vCPUs (AMD EPYC 9755).", "the phases, bands and saddle relaxed again in r²SCAN, in our DFT code, with steps from PET-MAD (94 atoms): 1,230 s on 8 vCPUs (AMD EPYC 9755).", "tighter r²SCAN relaxations of the phases in our DFT code (94 atoms): 311 s on 8 vCPUs (AMD EPYC 9755).", "r²SCAN single points in our DFT code, with a search for lower electronic states (94 atoms): 739 s on 8 vCPUs (AMD EPYC 9755).", "the phases, bands and saddle relaxed again in PBEsol, in our DFT code, with steps from PET-MAD (94 atoms): 651 s on 8 vCPUs (AMD EPYC 9755).", "tighter PBEsol relaxations of the phases in our DFT code (94 atoms): 165 s on 8 vCPUs (AMD EPYC 9755).", "PBEsol single points in our DFT code, with a search for lower electronic states (94 atoms): 326 s on 8 vCPUs (AMD EPYC 9755).", "the phases, bands and saddle relaxed again in LDA, in our DFT code, with steps from PET-MAD (94 atoms): 495 s on 8 vCPUs (AMD EPYC 9755).", "tighter LDA relaxations of the phases in our DFT code (94 atoms): 185 s on 8 vCPUs (AMD EPYC 9755).", "LDA single points in our DFT code, with a search for lower electronic states (94 atoms): 214 s on 8 vCPUs (AMD EPYC 9755).", "HSE06 single points in our DFT code, with a search for lower electronic states (94 atoms): 61 s on one H100.", "r²SCAN+rVV10 single points in our DFT code, with a search for lower electronic states and Berry phases (94 atoms): 1,533 s on 8 vCPUs (AMD EPYC 9755).", "r²SCAN single points in our DFT code, with a search for lower electronic states and Berry phases (94 atoms): 1,008 s on 8 vCPUs (AMD EPYC 9755).", "PBEsol single points in our DFT code, with a search for lower electronic states and Berry phases (94 atoms): 425 s on 8 vCPUs (AMD EPYC 9755).", "r²SCAN+rVV10 single points in our DFT code, with a search for lower electronic states, 2 runs (94 atoms): 277 to 359 s each on 8 vCPUs (AMD EPYC 9755)."]}